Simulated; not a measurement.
{"formula": "NdB4", "space_group": "P4/mbm", "property": "surface energy and work function", "of": {"face": "(1 0 0)", "termination": "NdB, with B at 0.65 Å beneath it as cut"}, "method": {"name": "r²SCAN on a slab", "program": "our DFT code", "known_error": "In our r²SCAN tests, work functions were 0.2 eV too low on average and up to 0.7 (37 faces of 16 crystals), and five elements' mean surface energies within 21% of measurement; compounds' are untested."}, "notes": ["The surface stress is rough: in our test on one face of a metal, it went from 0.8 to 1.9 N/m with the mesh and the thickness.", "The cut breaks 53.6 Nd–B (2.78 to 3.12 Å), 13.4 Nd–Nd (3.75 Å) and 6.7 B–B (1.76 Å) bonds per nm², for the two new faces together.", "The slab is bare and stoichiometric. A learned potential (PET-OMat) chose its cut and starting positions, from which r²SCAN relaxed it. A reconstruction may have been missed, and no other thickness was tried.", "The remaining notes are on the crystal's structure and ground state.", "Nd is calculated as trivalent, with its 4f electrons held in the core, so their moment and levels are left out. Its PAW file is pslibrary's, regenerated with an added f projector that was set by agreement with VASP."], "values": {"surface_energy_J_per_m2": 2.42, "work_function_eV": 3.23, "tensile_surface_stress_averaged_over_directions_N_per_m": 1.6, "outer_atoms_move_out_from_slab_middle_A": {"B": 0.0, "Nd": 0.03}}, "structure": {"cell": {"a": 7.239, "c": 4.12}, "sites": [["Nd", "4g", 0.1824, 0.6824, 0], ["B", "4e", 0, 0, 0.2051], ["B", "4h", 0.4117, 0.9117, 0.5], ["B", "8j", 0.0388, 0.1737, 0.5]], "relaxed_in": "r²SCAN", "starting_structure": "a measured one from the Crystallography Open Database", "slab": {"atoms": 40, "thickness_A": 14.5, "surface_cell": {"a": 4.12, "b": 7.24, "gamma": 90.0}}}, "ground_state": {"method": "r²SCAN", "program": "our DFT code", "energy_above_hull_meV_per_atom": 0, "magnetic_order_without_4f_moments": "none"}, "run_times": {"this_property": ["The learned potential PET-OMat, first guess at the structure, which DFT may not use (20 atoms): 10 s on 4 vCPUs (AMD EPYC).", "The learned potential PET-OMat, screening and relaxations of candidate slabs, 4 runs: from 93 s (at most 112 atoms, 1 face) to 4.0 min (at most 112 atoms, 11 faces) on 16 vCPUs (AMD EPYC), summing to 8.8 min.", "Our DFT code, r²SCAN relaxation in a fixed cell, 3 runs (cell with vacuum): from 43 s (40 atoms, 45 k-points, 8 steps) to 1.8 min (100 atoms, 16 k-points, 6 steps) on 16 vCPUs (AMD EPYC), summing to 3.4 min.", "Our DFT code, r²SCAN single point, 6 runs: from 18 s (20 atoms, 1,008 k-points) to 2.0 min (100 atoms, 36 k-points, cell with vacuum) on 16 vCPUs (AMD EPYC), summing to 4.9 min.", "Together these used 4.6 vCPU-hours.", "These runs were for 3 cuts of its faces together."]}}